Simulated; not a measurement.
{"formula": "AgCu2SnTe4", "space_group": "I-42m", "property": "plasma frequency and Fermi velocity", "method": {"name": "r²SCAN+rVV10", "program": "The DFT code and BoltzTraP2 26.3.1", "known_error": "In our tests on 28 metals, its plasma frequencies missed the measured ones by 13% in the median and were mostly too high, most of all in the magnets Fe and FeSn, at 1.7 and 2.6 times the measured."}, "notes": ["BoltzTraP2 interpolated the bands from 100 irreducible k-points. The sums over the Fermi surface are at 300 K, without spin–orbit coupling. The plasma frequency is Drude's, unscreened. All electrons are taken to have one mean free path λ, which isn't calculated. Correlations that make electrons heavier are left out."], "values": {"plasma_frequency_eV": 2.96, "rms_fermi_velocity_1e5_m_per_s": 4.67, "resistivity_times_mean_free_path_1e-16_ohm_m2": 27.5, "lowest_plasma_frequency_eV": 2.93, "highest_plasma_frequency_eV": 3.01, "resistivity_times_mean_free_path_along_best_axis_1e-16_ohm_m2": 26.5, "resistivity_times_mean_free_path_along_worst_axis_1e-16_ohm_m2": 28.0}, "structure": {"cell": {"a": 6.115, "c": 12.292}, "sites": [["Ag", "2a", 0, 0, 0], ["Cu", "4d", 0, 0.5, 0.25], ["Sn", "2b", 0, 0, 0.5], ["Te", "8i", 0.2456, 0.2456, 0.1399]], "relaxed_in": "r²SCAN+rVV10", "starting_structure": "a calculated one from the Alexandria database"}, "ground_state": {"method": "r²SCAN+rVV10", "program": "dft", "energy_above_hull_meV_per_atom": 11, "magnetic_order": "none"}, "notes_on_the_results": {"notes": ["The plasma frequency is 2.93 eV in the ab plane and 3.01 along c, with a root mean square of 2.96. On their own k-mesh, these sums have 0.44 states per eV and atom at the Fermi level.", "The resistivity times λ is 28.0 × 10⁻¹⁶ Ω m² in the ab plane and 26.5 along c, with a harmonic mean of 27.5."]}, "run_times": {"this_property": ["r²SCAN+rVV10 single point with band energies (8 atoms, 200 k-points, bands at 46 k-points): 29 s on 4 vCPUs (AMD EPYC).", "r²SCAN+rVV10 single point with band energies, 2 runs (8 atoms, 200 k-points): 12 s (bands at 100 k-points) and 34 s (bands at 320 k-points) on 16 vCPUs (AMD EPYC).", "BoltzTraP2, band interpolation and Boltzmann transport, 2 runs (8 atoms, 4 bands): 4 s (46 irreducible k-points) and 4 s (100 irreducible k-points) on 4 vCPUs (AMD EPYC).", "Together these used 15 vCPU-minutes."]}}